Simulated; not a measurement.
{"what": "The least recoil energy that knocks NH₂ off a surface, as in sputtering and in the ion step of plasma atomic layer etching", "surface": "a rearranged form of α-cristobalite SiO₂(101) with NH₂", "kick": "It's given to the group NH₂, led by its N, along the outward normal. All its atoms get the same velocity, whereas a real collision usually hits one. Of a recoil of the N alone, only 87% would be the motion of the group as a whole, so its threshold could be quite different.", "series": "Other records change the material, its ending, the modifier, its coverage, the kicked atoms or the angle.", "method": "Born–Oppenheimer molecular dynamics in plane-wave PAW DFT, with r²SCAN in VASP, a cutoff of 400 eV and no dipole correction. It has Γ alone, Gaussian smearing of 0.08 eV, whose free energy it follows, and the PAW files H, N, O and Si.", "search": "The kicked atoms are given one common velocity, and the rest start still, at 0 K. Velocity Verlet moves them on VASP's forces, with no thermostat and a time step that keeps each move under about 0.1 Å. As bonds stretch, the electrons are solved again from spin-polarised starts, and a lower state is taken. A trial near the threshold then goes back to about where that state became the lower. The energy that it still gains is added to the outward motion of the kicked atoms and their ligands. A trial ends once the leading atom has turned back, or has come clear, with whatever it carries, by 2.5 Å more than the covalent radii's sum and at least 4 Å, or by 0.8 Å less once it's over the whole slab and pulled by under 0.2 eV/Å. One that does neither in 1.6 ps or 700 steps, or that nears the slab's next image, counts as not leaving. One that is clear counts as leaving if it has energy to spare. That is its kinetic energy along the normal, less the binding that remains and the numerical drift of the total energy, of which a hot molecule, or one with atoms that weren't kicked, is charged only its rise's share. The binding comes from the slab and the fragment calculated apart, each neutral and as it stands. Kicks are tried until one that takes it off and one that doesn't lie within 6%. That assumes that a stronger kick never does less, which can fail where the atom runs into others or can take them with it. Where that seemed likely, a weaker kick was tried too.", "limits": "This is one site and one direction, and counts only the first flight. What leaves is taken to be neutral, and the electrons stay in their lowest state that was found. Their total spin is free to change, which a real flight may be too quick for, and would then cost more. There are no vibrations, which would spread the threshold, and no spin–orbit coupling, which would lower it for a heavy open-shell atom. It isn't the ion energy at which sputtering begins, since an ion passes on only part of its energy, and that has to be turned outwards.", "check_against_measurements": "Three thresholds in r²SCAN were checked against electron-beam damage. A threshold's largest part is the energy to free an atom, which was checked by 24 elements' cohesive energies, without zero-point or spin–orbit terms. In r²SCAN those are a mean of 0.36 eV (6%) off, and the differences between elements 0.51 eV (25%), of which 94% have the right sign. The three thresholds meet the marks that were set beforehand, and those differences miss theirs, of 20%. Neither check has a surface of this sort, so it's unchecked.", "slab": "H₂₄N₈O₅₆Si₃₂, over 163 Å². The slab was cut from the bulk crystal, with two sheets of tetrahedra. Its lowest layers are held at the bulk's places, and their cut bonds are capped with H. Its top was annealed with the learned potential PET-MAD-S 1.6, and r²SCAN+rVV10 then chose among several forms. Its top sheet keeps the crystal's tilts. In r²SCAN+rVV10 another pattern of tilts is lower, by 9 meV for each NH₂. All that, and any count in its name, describes the surface as it was first made. A further search with nothing added, on learned potentials and then in DFT, found a rearranged form, which is the start here. Its energy against the first, in eV a cell, is -0.12 in r²SCAN+rVV10, +0.04 in RPBE and -0.10 in rev-vdW-DF2. Back bonds broken: none. New ones: none. A real surface needn't have this form. Its lattice is r²SCAN+rVV10's, from our DFT code. Its free atoms were relaxed in r²SCAN in VASP, to a largest force of 0.04 eV/Å.", "threshold_in_r²SCAN": {"eV": 6.25, "between_eV": [6.176, 6.516], "found": "where the spare energy vanishes, by interpolation", "the_N_leaves_just_above_it_as": "NH₂", "ratio_to_the_frozen_removal_energy": 1.2}, "the_kicked_atoms": {"about": "In r²SCAN, before the kick. Bonds are judged by distance, up to 1.25 times the covalent radii's sum, but none is counted between a compound's cations, and only one for an H on a non-metal. Bader's charges scatter by about 0.1 e between like atoms.", "kicked_mass_Da": 16.0, "depth_of_the_N_under_the_highest_atom_Å": 0.89, "bonds_to_the_rest_Å": {"N–Si": [1.7]}, "bonds_within_the_group_Å": {"N–H": [1.01, 1.02]}, "Bader_charges_e": {"the_kicked_N": -1.68, "the_whole_group": -0.76, "mean_of_the_atoms_that_hold_it": {"Si": 3.2}}, "the_slab's_gap_on_these_k_points_eV": 5.65}, "frozen_removal_energy": {"about": "The energy to take the kicked atoms far away with every atom frozen, theirs and the slab's, as single points on the r²SCAN structure. The slab and the free atoms are each neutral, and each the lowest that a few starting spins led to. The other methods start from r²SCAN's electronic states, and only rVV10 has long-range dispersion. Nothing relaxes, so it's more than a desorption energy.", "eV": {"r²SCAN": 5.19, "r²SCAN+rVV10": 5.29, "PBEsol": 5.57, "RPBE": 4.8, "HSE06": 5.24}, "the_methods": "agree that it costs energy", "spread_eV": 0.76, "spread_%_of_r²SCAN's": 14.7, "moments_in_r²SCAN_μB": {"free NH₂": 1, "the slab that is left": 1.0}}, "trials_in_r²SCAN": [{"kick_eV": 6.176, "outcome": "NH₂ comes clear, but would fall back", "after_fs": 77, "steps_calculated": 69, "highest_rise_of_the_group's_centre_Å": 2.47, "kinetic_energy_along_the_normal_eV": 0.11, "binding_that_remains_eV": 0.09, "spare_eV": -0.08, "gained_by_changes_of_spin_state_eV": 0.01, "drift_of_the_total_energy_%_of_the_kick": 1.8}, {"kick_eV": 6.516, "outcome": "NH₂ leaves", "after_fs": 67, "steps_calculated": 56, "highest_rise_of_the_group's_centre_Å": 2.75, "kinetic_energy_along_the_normal_eV": 0.51, "binding_that_remains_eV": 0.12, "spare_eV": 0.3, "gained_by_changes_of_spin_state_eV": 0.02, "drift_of_the_total_energy_%_of_the_kick": 1.5}, {"kick_eV": 7.565, "outcome": "NH₂ leaves", "after_fs": 46, "steps_calculated": 36, "highest_rise_of_the_group's_centre_Å": 2.68, "kinetic_energy_along_the_normal_eV": 1.66, "binding_that_remains_eV": 0.07, "spare_eV": 1.51, "gained_by_changes_of_spin_state_eV": 0.29, "drift_of_the_total_energy_%_of_the_kick": 1.1}], "the_slowest_flight_that_left": {"about": "In r²SCAN, after the kick of 6.516 eV. The rise, the kinetic energy and the pull are along the normal, for the centre of mass of the kicked atoms with any ligands that hung on them, less any that have broken away. Their moment is that within the PAW spheres, which hold only part of it.", "columns": ["fs", "rise_Å", "kinetic_energy_eV", "the_cell's_potential_energy_eV", "pull_back_eV_per_Å", "moment_μB"], "rows": [[6.23, 0.52, 4.8, 1.67, 4.68, 0.0], [14.63, 1.07, 2.45, 3.52, 3.69, 0.0], [24.56, 1.51, 1.18, 4.62, 1.73, 0.4], [39.56, 2.0, 0.75, 5.22, 0.37, 0.56], [58.04, 2.52, 0.57, 5.52, 0.29, 0.59]], "hardest_pull_eV_per_Å": 4.68, "at_a_rise_of_Å": 0.52, "as_NH₂_comes_clear": {"angle_from_the_normal_deg": 32, "kinetic_energy_of_its_sideways_motion_eV": 0.2, "kinetic_energy_of_its_rotation_and_vibration_eV": 0.08, "kinetic_energy_of_the_slab_eV": 0.19, "largest_move_of_an_atom_of_the_slab_Å": 0.55}}, "tests_of_the_method": {"The frozen removal energy in r²SCAN on a shifted 2×2 mesh": {"eV": 5.19, "difference_eV": 0.0, "difference_%": 0.0}, "The frozen removal energy in r²SCAN with harder or semicore PAW files at 600 eV": {"eV": 5.2, "difference_eV": 0.01, "difference_%": 0.2}}, "structure": {"about": "In Å, with atoms counted from 0.", "cell": [[12.857, 0.0, 0.0], [-2.052, 12.692, 0.0], [0.0, 0.0, 23.1]], "symbols": ["O", "O", "O", "O", "Si", "Si", "Si", "Si", "O", "O", "O", "O", "Si", "Si", "Si", "Si", "O", "O", "O", "O", "O", "O", "O", "O", "Si", "Si", "Si", "Si", "O", "O", "O", "O", "H", "H", "H", "H", "H", "H", "H", "H", "Si", "O", "O", "O", "Si", "Si", "Si", "Si", "O", "O", "O", "N", "H", "H", "N", "H", "O", "O", "O", "H", "Si", "O", "O", "O", "Si", "Si", "Si", "Si", "O", "O", "O", "N", "H", "H", "N", "H", "O", "O", "O", "H", "Si", "O", "O", "O", "Si", "Si", "Si", "Si", "O", "O", "O", "N", "H", "H", "N", "H", "O", "O", "O", "H", "Si", "O", "O", "O", "Si", "Si", "Si", "Si", "O", "O", "O", "N", "H", "H", "N", "H", "O", "O", "O", "H"], "positions": [[7.535, 10.621, 3.332], [5.86, 1.102, 3.332], [11.262, 7.448, 3.332], [2.133, 4.275, 3.332], [8.264, 12.061, 3.355], [6.589, 2.542, 3.355], [-0.866, 8.888, 3.355], [2.862, 5.715, 3.355], [9.266, 0.518, 3.774], [5.539, 3.691, 3.774], [10.942, 10.037, 3.774], [1.812, 6.864, 3.774], [3.929, 9.813, 3.843], [2.254, 0.294, 3.843], [7.656, 6.64, 3.843], [11.383, 3.467, 3.843], [5.402, 9.162, 3.898], [1.675, 12.335, 3.898], [9.129, 5.989, 3.898], [0.0, 2.816, 3.898], [4.058, 11.358, 4.29], [2.383, 1.84, 4.29], [7.785, 8.186, 4.29], [11.512, 5.013, 4.29], [6.907, 9.536, 4.345], [5.232, 0.017, 4.345], [10.634, 6.363, 4.345], [1.505, 3.19, 4.345], [9.48, 12.096, 4.414], [7.806, 2.577, 4.414], [0.351, 8.923, 4.414], [4.078, 5.75, 4.414], [8.755, 12.333, 2.0], [7.08, 2.814, 2.0], [-0.375, 9.16, 2.0], [3.353, 5.987, 2.0], [3.405, 9.703, 2.474], [1.73, 0.184, 2.474], [7.132, 6.53, 2.474], [10.859, 3.357, 2.474], [9.103, 1.718, 4.858], [2.952, 9.019, 4.857], [6.922, 10.153, 5.835], [8.92, 1.157, 6.363], [6.294, 9.939, 7.303], [8.974, 1.706, 7.891], [4.527, 7.803, 8.417], [5.044, 12.241, 8.818], [8.347, 0.585, 8.876], [5.488, 8.533, 7.331], [5.269, 11.135, 7.655], [4.772, 11.427, 10.284], [5.005, 10.434, 10.317], [4.952, 11.88, 11.17], [5.168, 8.143, 9.962], [4.669, 7.79, 10.771], [4.395, 6.243, 8.0], [3.742, 13.122, 8.409], [3.02, 8.39, 8.376], [6.175, 8.046, 10.101], [7.428, -7.8, 4.858], [1.277, -0.5, 4.857], [5.247, 0.634, 5.835], [7.245, -8.361, 6.363], [4.619, 0.42, 7.303], [7.299, -7.813, 7.891], [2.852, -1.716, 8.417], [3.37, 2.722, 8.818], [6.672, -8.934, 8.876], [3.814, -0.986, 7.331], [3.595, 1.616, 7.655], [3.099, 1.908, 10.284], [3.33, 0.915, 10.316], [3.283, 2.36, 11.17], [3.493, -1.375, 9.962], [2.994, -1.728, 10.771], [2.72, -3.276, 8.0], [2.067, 3.603, 8.409], [1.346, -1.129, 8.376], [4.5, -1.472, 10.101], [-0.027, -1.455, 4.858], [-6.178, 5.846, 4.857], [-2.208, 6.98, 5.835], [-0.209, -2.015, 6.363], [-2.836, 6.766, 7.303], [-0.156, -1.467, 7.891], [-4.602, 4.631, 8.417], [-4.085, 9.068, 8.818], [-0.782, -2.588, 8.876], [-3.641, 5.361, 7.331], [-3.86, 7.962, 7.656], [-4.358, 8.255, 10.284], [-4.124, 7.262, 10.318], [-4.179, 8.707, 11.17], [-3.962, 4.97, 9.962], [-4.461, 4.617, 10.771], [-4.734, 3.07, 7.999], [-5.387, 9.95, 8.408], [-6.109, 5.217, 8.376], [-2.955, 4.873, 10.101], [3.701, -4.627, 4.858], [-2.451, 2.673, 4.858], [1.52, 3.807, 5.836], [3.518, -5.188, 6.363], [0.892, 3.593, 7.303], [3.571, -4.64, 7.891], [-0.875, 1.458, 8.417], [-0.358, 5.895, 8.818], [2.945, -5.761, 8.876], [0.086, 2.187, 7.331], [-0.132, 4.789, 7.656], [-0.631, 5.082, 10.284], [-0.397, 4.089, 10.318], [-0.453, 5.535, 11.171], [-0.234, 1.798, 9.962], [-0.734, 1.445, 10.771], [-1.007, -0.103, 8.0], [-1.66, 6.777, 8.408], [-2.382, 2.044, 8.376], [0.773, 1.701, 10.101]], "held_atoms": [0, 1, 2, 3, 4, 5, 6, 7, 8, 9, 10, 11, 12, 13, 14, 15, 16, 17, 18, 19, 20, 21, 22, 23, 24, 25, 26, 27, 28, 29, 30, 31, 32, 33, 34, 35, 36, 37, 38, 39], "kicked_atoms": [51, 52, 53], "direction_of_the_kick": [0, 0, 1], "moves_of_over_0.2_Å_by_the_end_of_the_trial_at_6.516_eV": {"Si 47": [0.02, 0.05, 0.26], "O 50": [-0.01, -0.2, 0.51], "N 51": [0.02, 0.78, 2.79], "H 52": [0.53, 1.05, 2.74], "H 53": [0.48, 1.1, 2.14], "O 57": [-0.11, -0.16, 0.24], "H 75": [-0.28, 0.12, -0.05], "H 79": [-0.18, -0.23, 0.19]}}, "run_times": ["r²SCAN relaxation in VASP (120 atoms): 414 s on 32 vCPUs (AMD EPYC).", "single point in VASP (r²SCAN), 9 runs (117 to 120 atoms): 85 to 485 s each on 32 vCPUs (AMD EPYC, Intel Xeon).", "single points of a free atom or molecule in VASP, in several spin states (r²SCAN), 5 runs (3 atoms): 30 to 59 s each on 16 vCPUs (AMD EPYC, Intel Xeon).", "a leg of a r²SCAN trajectory in VASP, 5 runs (120 atoms): 644 to 4,586 s each on 32 vCPUs (AMD EPYC, Intel Xeon).", "single points in VASP (r²SCAN, r²SCAN+rVV10, PBEsol, RPBE), 2 runs (117 to 120 atoms): 103 to 251 s each on 32 vCPUs (AMD EPYC, Intel Xeon).", "single points of a free atom or molecule in VASP, in several spin states (r²SCAN, r²SCAN+rVV10, PBEsol, RPBE) (3 atoms): 91 s on 16 vCPUs (AMD EPYC).", "r²SCAN single point in VASP, with Bader's charges by critic2 (120 atoms): 295 s on 32 vCPUs (Intel Xeon).", "single points in VASP (r²SCAN, HSE06), 2 runs (117 to 120 atoms): 452 to 927 s each on 32 vCPUs (Intel Xeon).", "single points of a free atom or molecule in VASP, in several spin states (r²SCAN, HSE06) (3 atoms): 54 s on 16 vCPUs (AMD EPYC)."]}